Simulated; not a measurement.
{"formula": "Ag2CdGeTe4", "space_group": "I-4", "property": "surface energy and band edges", "of": {"face": "(1 0 3)", "terminations": ["Te, with Ge at 0.41 Å, Te at 0.85 Å and Cd at 1.28 Å beneath it as cut", "Ag, with Te at 0.54 Å beneath it as cut"]}, "method": {"name": "r²SCAN+rVV10 on a slab, with HSE06 for the band edges that are marked so", "program": "dft", "known_error": "We haven't tested such a face's values against measurement."}, "notes": ["The cut breaks 4.1 Ag–Te (2.75 to 2.80 Å), 2.7 Cd–Te (2.81 Å) and 1.4 Ge–Te (2.61 Å) bonds per nm², for the two new faces together.", "The slab's two sides differ, so its energy and stress are their means, and any pair of numbers is in the order of the terminations.", "The slab is bare and stoichiometric. A learned potential (PET-OMat) chose its cut and starting positions, from which r²SCAN+rVV10 relaxed it, with its middle held. A reconstruction may have been missed.", "The remaining notes are on the crystal's structure and ground state.", "The ground state's two gaps alone don't show whether spin–orbit coupling has inverted the bands.", "r²SCAN+rVV10 puts Cu's and Ag's filled d levels too high, so such a compound's gap is typically 0.6 to 1.1 eV too narrow, and can close.", "With spin–orbit coupling a gap in r²SCAN+rVV10 is usually too narrow, unless the bands are inverted, so it needn't be nearer the real one than the gap without."], "caution": "Some of these results are doubtful; see the notes after them.", "structure": {"cell": {"a": 6.387, "c": 12.422}, "sites": [["Ag", "2a", 0, 0, 0], ["Ag", "2c", 0, 0.5, 0.25], ["Cd", "2b", 0, 0, 0.5], ["Ge", "2d", 0, 0.5, 0.75], ["Te", "8g", 0.2334, 0.2579, 0.8699]], "relaxed_in": "r²SCAN+rVV10", "starting_structure": "a calculated one, made by putting other elements into a structure from the Materials Project or the Crystallography Open Database and relaxing it with the learned potential PET-OMat", "slab": {"atoms": 40, "thickness_A": 17.4, "surface_cell": {"a": 6.39, "b": 11.86, "gamma": 105.6}}}, "values": {"mean_surface_energy_J_per_m2": 0.46, "ionisation_energy_eV": null, "electron_affinity_eV": null, "mean_tensile_surface_stress_averaged_over_directions_N_per_m": 0.4, "outer_atoms_move_out_from_slab_middle_A": [{"Te": -0.03}, {"Ag": -1.27}]}, "ground_state": {"method": "r²SCAN+rVV10", "program": "dft", "energy_above_hull_meV_per_atom": 6, "magnetic_order": "none"}, "notes_on_the_results": {"notes": ["Once relaxed, the slab seems to have an electric field inside, which tilts its levels from one face to the other. So its levels are unreliable, and aren't given as values.", "Relaxing moves Ag atoms by up to 1.4 Å, so the values are of a face that has rearranged, and may no longer end as it was cut.", "The surface stress isn't converged with thickness: a thinner slab gives 0.1 N/m.", "The values leave out spin–orbit coupling, which takes the crystal's gap from 0.36 to 0.17 eV, and can move both band edges. If it inverts the bands, the real face may have states that cross the gap.", "Another cut of this face, which the learned potential puts about as low or lower, wasn't calculated to the end or failed a check."]}, "run_times": {"this_property": ["The learned potential PET-OMat, first guess at the structure, which DFT may not use (8 atoms): 11 s on 4 vCPUs (AMD EPYC).", "The learned potential PET-OMat, screening and relaxations of candidate slabs, 5 runs (at most 128 atoms): from 67 s (1 face) to 6.1 min (14 faces) on 16 vCPUs, summing to 13 min.", "r²SCAN+rVV10 single point, 37 runs: from 15 s (24 atoms, 6 k-points, cell with vacuum) to 6.6 min (80 atoms, 25 k-points, cell with vacuum) on 16 vCPUs (AMD EPYC), summing to 65 min.", "r²SCAN+rVV10 single point, 9 runs: from 22 s (8 atoms, 120 k-points) to 9.4 min (16 atoms, 432 k-points) on 4 vCPUs, summing to 27 min.", "r²SCAN+rVV10 relaxation in a fixed cell, 9 runs (cell with vacuum): from 45 s (24 atoms, 9 k-points, 6 steps) to 4.3 min (80 atoms, 6 k-points, 8 steps) on 16 vCPUs (AMD EPYC), summing to 16 min.", "HSE06 single point with band energies (8 atoms, 75 k-points, bands at 1 k-point): 27 s on 16 vCPUs (AMD EPYC).", "HSE06 single point (8 atoms, 75 k-points): 47 s on 16 vCPUs (AMD EPYC).", "r²SCAN+rVV10 single point with band energies (8 atoms, 75 k-points, bands at 1 k-point): 12 s on 4 vCPUs (AMD EPYC).", "r²SCAN+rVV10 single point with band energies, 3 runs (cell with vacuum): from 1.7 min (40 atoms, 15 k-points, bands at 17 k-points) to 5.0 min (80 atoms, 12 k-points, bands at 12 k-points) on 16 vCPUs (AMD EPYC), summing to 8.5 min.", "HSE06 single point, 3 runs (24 atoms, cell with vacuum): from 1.7 min (6 k-points) to 2.5 min (9 k-points) on 16 vCPUs (AMD EPYC), summing to 6.1 min.", "Together these used 31 vCPU-hours.", "These runs were for 10 cuts of its faces together."]}}